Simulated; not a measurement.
{"formula": "CaGeF", "space_group": "R-3m", "property": "relaxed structure and formation energy", "method": {"name": "r²SCAN", "program": "dft", "known_error": "On oxides and halides in our tests, it missed measured formation enthalpies by 0.07 eV per atom and volumes by 1% on average. Its competing phases and elements may have used any of our builds. Put on one zero, their energies agreed within 0.13 meV per atom in nine of ten, but about one magnetic run in fifty ended in another state."}, "notes": ["A learned potential took the relaxation's first steps, and DFT finished it. No distortion of lower symmetry was looked for, except any that an order of spins or orbitals brings, so the crystal may be unstable against one.", "The hull is built from a list of measured and predicted phases of these elements, in the same method. Most of those were relaxed by a learned potential and then loosely by DFT, which in a few left the potential's cell as it was.", "The formation energy is relative to fcc Ca, diamond Ge and F₂ molecules.", "Our list of phases has no other structure of this formula, so none was compared.", "The gap in r²SCAN is typically 20 to 30% too narrow, by our tests."], "structure": {"cell": {"a": 3.923, "c": 24.754}, "sites": [["Ca", "6c", 0, 0, 0.1038], ["Ge", "6c", 0, 0, 0.3546], ["F", "6c", 0, 0, 0.1978]], "relaxed_in": "r²SCAN", "before_relaxation": {"source": "a calculated one from the Alexandria database", "space_group": "R-3m", "cell": {"a": 3.962, "c": 25.06}, "sites": [["Ca", "6c", 0, 0, 0.1036], ["Ge", "6c", 0, 0, 0.3549], ["F", "6c", 0, 0, 0.198]]}}, "values": {"formation_energy_eV_per_atom": -2.347, "energy_above_hull_meV_per_atom": 55, "cohesive_energy_eV_per_atom": 4.63, "band_gap_eV": 1.53, "gap_is_direct": false, "least_direct_gap_eV": 1.66, "density_g_per_cm3": 3.98, "volume_Å3_per_atom": 18.33, "magnetic_order": "none", "dimensions_of_bonding": 3, "is_polar": false, "nearest_neighbours_Å": {"Ca–F": 2.33, "Ge–Ge": 2.5}, "neighbours": {"Ca": "4 F (1 at 2.33 and 3 at 2.40 Å) and 3 Ge at 3.05 Å [CaF₄, all to one side, with angles of 71 and 110°]", "Ge": "3 Ge at 2.50 Å and 3 Ca at 3.05 Å", "F": "4 Ca (1 at 2.33 and 3 at 2.40 Å) [FCa₄ tetrahedron]"}, "shortest_distances_of_other_pairs_Å": {"Ca–Ca": 3.85}, "lowest_mixture_of_other_formulas": [{"formula": "CaF2", "space_group": "Fm-3m", "share_of_atoms": 0.5, "formation_energy_eV_per_atom": -4.245, "structure_is_from": "the Materials Project"}, {"formula": "CaGe2", "space_group": "R-3m", "share_of_atoms": 0.5, "formation_energy_eV_per_atom": -0.56, "structure_is_from": "the Materials Project"}], "energy_above_that_mixture_meV_per_atom": 55}, "notes_on_the_results": {"notes": ["Through its 4 F, Ca shares edges with 3 Ca, and corners with 6 Ca (Ca–F–Ca 110°). That count leaves out Ge.", "No moments survive from a start with parallel spins.", "The band gap is indirect, from the zone-boundary point k = (0, 0, 1.5) to the zone-boundary point k = (0, 0.5, 1). The least direct gap lies at the zone-boundary point k = (0, 0, 1.5). Here k is in the reciprocal axes of the conventional cell."]}, "run_times": {"relaxation_and_ground_state": ["The learned potential PET-MAD, first guess at the structure, which DFT may not use (6 atoms): 11 s on 4 vCPUs (AMD EPYC).", "r²SCAN single point, 2 runs (6 atoms): 6 s (100 k-points, spin-polarised) and 12 s (432 k-points) on 4 vCPUs (AMD EPYC).", "r²SCAN relaxation (6 atoms, 100 k-points, 5 steps): 6 s on 4 vCPUs (AMD EPYC).", "r²SCAN single point with band energies, 2 runs (6 atoms, 100 k-points): 10 s (bands at 37 k-points) and 12 s (bands at 81 k-points) on 4 vCPUs (AMD EPYC).", "Together these used 3.8 vCPU-minutes."]}}